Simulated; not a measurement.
{"formula": "RbUMoO6", "space_group": "Imma", "property": "refractive index and optical absorption", "method": {"name": "r²SCAN+U by independent particles, moved to HSE06's gap, without excitons, local fields, phonons or spin–orbit coupling", "program": "dft", "known_error": "We have no test on magnets, and in our tests on 54 other crystals with direct gaps over 1.2 eV, it missed the refractive index measured below the gap by 3% on average."}, "notes": ["Spin–orbit coupling, which is left out, may change the gap and this spectrum.", "The onsets share the error of HSE06's gap. In our one test on a magnet of a 4d or 5d metal HSE06's gap was about 2 eV wider than the measured one, and in 44 magnetic insulators of 3d metals it missed by 0.7 eV on average.", "Coordinates of k are in the reciprocal axes of the conventional cell.", "The remaining notes are on the crystal's structure and ground state.", "The ground state's two gaps alone don't show whether spin–orbit coupling has inverted the bands.", "The gap in r²SCAN+U may be too narrow, but a U on Mo or W can also open a gap in a crystal that is really a metal.", "r²SCAN+U can choose the wrong magnetic order, or give one to a crystal that really has none.", "A U can give moments to a compound with one d electron that really has none, as it does the metal SrVO₃, and VO₂, whose ions really pair."], "caution": "Some of these results are doubtful; see the notes after them.", "structure": {"cell": {"a": 7.291, "b": 7.845, "c": 10.712}, "sites": [["Rb", "4e", 0, 0.25, 0.6215], ["U", "4a", 0, 0, 0], ["Mo", "4c", 0.25, 0.25, 0.25], ["O", "4e", 0, 0.25, 0.3005], ["O", "4e", 0, 0.25, 0.9239], ["O", "16j", 0.2002, 0.0692, 0.1258]], "relaxed_in": "r²SCAN+U (U = 1 eV on uranium and 2.7 eV on Mo)", "starting_structure": "a calculated one from the Alexandria database"}, "values": {"refractive_index_at_long_wavelengths": 2.38, "electronic_permittivity": 5.65, "refractive_index_at_589_nm": 2.62, "refractive_index_at_589_nm_by_polarisation": {"along a": 2.7, "along b": 2.36, "along c": 2.79}, "birefringence_at_long_wavelengths": 0.178, "birefringence_at_589_nm": 0.427, "abbe_number": null, "onset_of_direct_absorption_at_1_per_μm_eV": 1.09, "onset_above_band_gap_eV": 0.82, "onset_of_direct_absorption_at_10_per_μm_eV": 2.23, "direct_absorption_at_589_nm_per_μm": 6.1, "efficiency_of_an_ideal_solar_cell_0.5_μm_thick_by_direct_absorption_percent": 2.1}, "ground_state": {"method": "r²SCAN+U", "program": "dft", "energy_above_hull_meV_per_atom": 105, "magnetic_order": "ferromagnetic", "kind_of_order_is_decided_in_this_method": false}, "notes_on_the_results": {"notes": ["Every transition is moved up by 0.28 eV, which makes the least direct gap 0.43 eV, as in HSE06. The band gap in HSE06 is 0.27 eV, and without phonons nothing is absorbed between the two.", "The transition across r²SCAN+U's least direct gap, at the zone-boundary point k = (0, 0, 1), is forbidden or nearly so: its Kane energy 2|p|²/m is under 0.01 eV. The first transition at that point whose mean Kane energy is 1 eV or more lies 2.02 eV higher.", "Direct absorption that is under 1 per μm, but can still matter in a thick piece, begins at the least direct gap of 0.43 eV.", "Some polarisation reaches 1 per μm at 1.06 eV, and at 1.32 eV all of them do, a spread of 0.26 eV. By axis, it is first reached at 1.06 eV along a, 1.32 eV along b and 1.14 eV along c.", "Up to 7 eV, the mean ε₂, smoothed by 0.1 eV, has peaks of 1.0 at 1.4 eV, 2.0 at 2.3 eV and 5.5 at 3.6 eV.", "Light of 589 nm lies above the direct gap, so the index there is the real part of a complex one, which we haven't tested and which can change fast with the wavelength. The mean index rises by 0.0010 from 656 to 486 nm, for an Abbe number of 1697.8, which doesn't count, since the crystal absorbs at or near those wavelengths.", "Sunlight (AM1.5G) offers 69.0 mA/cm² above the band gap of 0.27 eV, of which a film 500 nm thick on a mirror, with no reflection at its front, absorbs 45.9 by direct transitions. With only the radiative loss of a perfect absorber with that gap, a film's efficiency would be 2.1%. That is as uncertain as the absorption near the edge.", "The shift exceeds the gap that it corrects, so the strength of the absorption near the edge is uncertain. Where that absorption is strong, the index is uncertain too, even at long wavelengths. In a magnet one shift for all transitions is crude, and those within an ion's own shell, which colour many such crystals, are missing. With uranium, spin–orbit coupling could lower the edge by anything from almost nothing to about 1.2 eV, and no value from this spectrum is corrected for that. If p, d or f levels of uranium form a band edge, spin–orbit coupling mixes them, which can brighten a weak or forbidden transition, though not one that parity forbids, and can shrink the spread between polarisations. r²SCAN+U misplaces the f levels of uranium, so the transitions from or to them are unreliable.", "HSE06 can hold up moments and open a false gap in a compound of a 4d or 5d metal that is really a metal, as many ruthenates and molybdates are.", "The remaining notes are on the crystal's structure and ground state.", "The magnetic order is undecided, since the lowest states are too close to rank with confidence.", "The gap depends on the order: in r²SCAN+U and on the same k-points, another state, with opposed spins and no net moment, has a gap of 0.32 eV."]}, "run_times": {"this_property": ["HSE06 single point with band energies, 3 runs (18 atoms, 3×3×3 k-mesh, spin-polarised): from 2.9 min to 5.5 min (both of those: bands at 6 k-points) on 16 vCPUs (Intel Xeon), summing to 13 min.", "PBEsol+U single point, 2 runs (18 atoms, 2×2×2 k-mesh, spin-polarised): 22 to 26 s each on 4 vCPUs (Intel Xeon).", "PBEsol+U search for the lowest filling of the orbitals (18 atoms, 2×2×2 k-mesh, spin-polarised, light settings): 3.3 min on 4 vCPUs (Intel Xeon).", "r²SCAN+U single point with independent-particle optics, 2 runs (18 atoms, 320 k-points, spin-polarised): 84 s (1 k-point for the optics, 56 empty bands) and 17 min (96 empty bands, k·p interpolation between the k-points) on 16 vCPUs (Intel Xeon).", "Together these used 8.7 vCPU-hours."]}}